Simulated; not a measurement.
{"formula": "YbAg2", "space_group": "Imma", "property": "orbital make-up of the electronic states", "method": {"name": "r²SCAN, with Löwdin's projections of the states", "program": "our DFT code", "known_error": "In our tests on 61 crystals, our DFT code and VASP agreed within 0.05 eV on a centre and 1 point on a share nine times in ten, but another choice of orbitals often changes a share by 10 to 60% of itself, and typically moves a centre by 0.1 eV, or by 0.3 for an early metal's d and 0.7 for a metal's p."}, "notes": ["Our DFT code projects the states on free atoms' orbitals, made orthogonal by Löwdin's method, and our own script averages over energy, so counts and shares are approximate.", "A shell's centre is the mean energy of the middle 80% of its filled states, over all its element's atoms, and its marks are the means around their 10% and 90% points. Its count includes its share of the bonds, so a formally empty shell has one too.", "Energies are from the Fermi level, and states are counted down to −12 eV, or −17 for Yb 5d. A shell may have gaps between its marks, so its centre is a mean and needn't be a level. Weight in a distant band can pull a mark far out, and the centre too.", "Densities of states are of both spins, and are converged to about 5%, except beside narrow peaks and in dips. Those at the Fermi level are averaged over about 0.1 eV, so beside a steep edge they take in its tail.", "The rest of the states lies in shells that aren't named, such as most elements' outer s, or in no orbital, as between the atoms. Most metals' empty p shells aren't projected on, so their neighbours' counts and shares take in part of that weight.", "The d shell of Yb is wide enough to take in part of the neighbours' states, so its weight in the filled states and at the Fermi level can be too high.", "These states are calculated without spin–orbit coupling, which would split Yb 4f.", "The remaining notes are on the crystal's structure and ground state.", "r²SCAN binds trivalent Yb too weakly, by about 0.6 eV for each Yb atom beyond its usual error, and divalent YbCl₂ by 0.4, in our tests against measurement. It also puts Yb's filled 4f levels too high, which narrows the gap of a compound of divalent Yb or closes it."], "caution": "The crystal's structure or ground state is in some doubt; see the notes after the results.", "structure": {"cell": {"a": 4.641, "b": 7.084, "c": 8.127}, "sites": [["Yb", "4e", 0, 0.25, 0.0441], ["Ag", "8h", 0, 0.0463, 0.6625]], "relaxed_in": "r²SCAN", "starting_structure": "a calculated one from the Materials Project"}, "values": {"filled_shells": {"Yb 5d": {"electrons_per_atom": 1.8, "centre_eV": -2.67, "lower_mark_eV": -5.7, "upper_mark_eV": -0.4}, "Yb 4f": {"electrons_per_atom": 13.8, "centre_eV": -0.3, "lower_mark_eV": -0.4, "upper_mark_eV": -0.2}, "Ag 4d": {"electrons_per_atom": 9.8, "centre_eV": -5.1, "lower_mark_eV": -6.0, "upper_mark_eV": -4.0}}, "states_at_the_fermi_level_per_eV_per_atom": 0.57, "mean_states_per_eV_per_atom_in_ranges_from_the_fermi_level": {"−1.5 to 0 eV": 3.37, "−0.3 to 0 eV": 8.44, "0 to 0.3 eV": 0.49, "0 to 1.5 eV": 0.58}, "shares_at_the_fermi_level_percent": {"Yb 4f": 44, "Yb 5d": 27, "Ag 4d": 3, "the rest": 25}, "states_at_the_fermi_level_per_eV_per_atom_of_its_element": {"Yb 5d": 0.47, "Yb 4f": 0.76, "Ag 4d": 0.029}}, "ground_state": {"method": "r²SCAN", "program": "our DFT code", "energy_above_hull_meV_per_atom": 0, "magnetic_order": "none"}, "notes_on_the_results": {"notes": ["Within 1.5 eV of the Fermi level the density of states, per eV and atom and averaged over about 0.1 eV, is highest (22.18) at −0.30 eV. It stays above half of that from −0.38 to −0.18 eV. Within 1.5 eV of the Fermi level it is lowest (0.26) at the lower end of that range.", "The remaining notes are on the crystal's structure and ground state.", "Only estimates put some other structures of this formula higher, so one may still be lower. They rest partly on a stored DFT result in our DFT code's r²SCAN+D4, shifted by a fit to the scale of our DFT code's r²SCAN, and partly on a structure that a learned potential relaxed, and DFT didn't.", "Spin–orbit coupling takes the ground state's density of states at the Fermi level from 0.57 to 1.26 per eV per atom. So large a change may come from a sharp peak, and is then unreliable."]}, "run_times": {"this_property": ["Our DFT code, r²SCAN single point with density of states (6 atoms, 9×9×9 k-mesh, 16×16×16 k-mesh for the density of states): 30 s on 16 vCPUs (AMD EPYC)."]}}